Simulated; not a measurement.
{"formula": "NbS2", "space_group": "R3m", "property": "band gap", "method": {"name": "HSE06, without phonons or spin–orbit coupling", "program": "dft", "known_error": "In our tests HSE06 left no gap in two magnets that are measured to have one of about 1 eV or more."}, "notes": ["The calculation keeps the crystal's symmetry, so it could miss a gap that needs orbitals or charges to order, or atoms to pair.", "Spin–orbit coupling, which is left out, can open a gap in a partly filled 4d or 5d shell.", "An atomic sphere holds only a third to three quarters of a 4d or 5d ion's spin.", "The remaining notes are on the crystal's structure and ground state.", "r²SCAN+rVV10 can give a metal moments that are too large, or that the real one lacks, and can choose the wrong order."], "caution": "The crystal's structure or ground state is in some doubt; see the notes after the results.", "values": {"band_gap_eV": 0.0, "sizes_of_the_largest_moments_within_atomic_spheres_μB": {"Nb": 0.46}}, "measured": ["Measured on NbS2 (P63/mmc): band gap 0 eV (a metal, no gap).", "Measured on NbS2 (phase not stated): band gap 0 eV (a metal, no gap)."], "structure": {"cell": {"a": 3.362, "c": 54.095}, "sites": [["Nb", "3a", 0, 0, 0], ["Nb", "3a", 0, 0, 0.1097], ["Nb", "3a", 0, 0, 0.5539], ["S", "3a", 0, 0, 0.1922], ["S", "3a", 0, 0, 0.3616], ["S", "3a", 0, 0, 0.6383], ["S", "3a", 0, 0, 0.7478], ["S", "3a", 0, 0, 0.8051], ["S", "3a", 0, 0, 0.9156]], "relaxed_in": "r²SCAN+rVV10", "starting_structure": "a calculated one from the Alexandria database"}, "ground_state": {"method": "r²SCAN+rVV10", "program": "dft", "energy_above_hull_meV_per_atom": 28, "band_gap_eV": 0.0, "magnetic_order": "antiferromagnetic"}, "notes_on_the_results": {"notes": ["The remaining notes are on the crystal's structure and ground state.", "The crystal's relaxation began in space group P1 with 9 atoms in the primitive cell, and ended within 0.03 Å of the higher symmetry of space group R3m.", "The crystal lies 28 meV per atom above another structure of this formula, one from the Materials Project in space group P6_3/mmc."]}, "run_times": {"this_property": ["HSE06 single point with band energies, 2 runs (36 atoms, 12 k-points, bands at 14 k-points, spin-polarised): 4.8 to 5.1 min each on 32 vCPUs (AMD EPYC).", "PBEsol+U single point, 4 runs (36 atoms, 6 k-points, spin-polarised): 37 to 64 s each on 4 vCPUs (AMD EPYC), summing to 3.2 min.", "PBEsol+U search for the lowest filling of the orbitals (36 atoms, 6 k-points, spin-polarised, light settings): 6.3 min on 4 vCPUs (AMD EPYC).", "PBEsol+U single point, 2 runs (36 atoms, 6 k-points, spin-polarised): 71 s to 1.8 min each on 4 vCPUs (AMD EPYC).", "PBEsol+U single point (36 atoms, 6 k-points, spin-polarised): 2.2 min on 16 vCPUs (AMD EPYC).", "Together these used 6.7 vCPU-hours."]}}